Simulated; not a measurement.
{"material": "amorphous Zr₅₅Co₄₅", "nominal_atomic_percent": {"Co": 45.0, "Zr": 55.0}, "how_its_cells_were_made": "The learned potential PET-OMat-S 1.0 cooled 4 melts of about 100 atoms (starting temperature 1800 to 2000 K) at 14 to 16 K/ps, with its pressure corrected to DFT's, to 45% of their starting temperature, and then to 300 K in a few ps. VASP, in r²SCAN at one k-point, with collinear spin from a ferromagnetic start, then relaxed each glass's atoms and volume at 0 K. So fast a quench leaves more disorder than a real glass has, and the composition may really crystallise or unmix.", "cell": "Number 4 of 4. One cell's values scatter about the glass's.", "atoms_in_the_cell": {"Co": 46, "Zr": 56}, "structure": {"method": "A learned potential's quench, relaxed in r²SCAN by VASP.", "cubic_cell_side_angstrom": 12.029, "positions_angstrom": {"Co": [[0.76, 3.69, 11.45], [7.44, 9.76, 0.09], [1.39, 11.49, 4.75], [11.69, 11.58, 1.92], [7.72, 7.33, 7.19], [2.22, 7.46, 4.01], [11.37, 0.59, 9.01], [1.77, 5.74, 6.21], [0.99, 8.6, 8.64], [4.99, 0.58, 2.17], [5.21, 3.32, 4.78], [7.56, 8.08, 2.25], [2.88, 3.18, 5.89], [7.59, 11.67, 1.46], [9.92, 3.96, 7.43], [10.41, 8.06, 7.82], [9.0, 3.16, 2.38], [2.89, 4.68, 1.12], [10.06, 7.93, 2.8], [9.81, 1.74, 10.76], [6.9, 11.16, 5.42], [1.88, 2.08, 4.16], [4.86, 8.13, 3.02], [9.08, 0.34, 5.58], [7.19, 5.82, 10.78], [7.48, 4.65, 0.93], [4.96, 7.33, 10.02], [4.76, 11.77, 6.83], [1.73, 1.64, 9.59], [5.77, 10.13, 9.98], [5.05, 9.82, 5.27], [10.88, 11.11, 11.14], [1.1, 7.8, 10.99], [3.63, 9.91, 1.2], [6.91, 3.77, 3.22], [10.35, 8.6, 5.06], [7.65, 3.44, 7.42], [6.0, 1.11, 10.14], [11.16, 1.66, 6.64], [4.25, 5.02, 6.54], [4.93, 3.12, 9.95], [10.89, 3.98, 3.39], [6.9, 1.39, 6.07], [9.9, 10.71, 8.97], [11.25, 5.66, 10.76], [2.54, 11.72, 11.42]], "Zr": [[2.79, 10.16, 6.8], [3.83, 0.1, 9.2], [4.28, 7.32, 5.44], [9.14, 5.81, 9.11], [5.78, 5.86, 2.66], [2.21, 5.71, 10.84], [2.59, 3.89, 8.43], [2.88, 7.33, 1.51], [4.21, 0.69, 4.73], [5.04, 4.95, 11.68], [5.15, 11.51, 12.0], [0.25, 1.13, 11.67], [8.94, 5.69, 3.04], [11.49, 1.13, 4.05], [7.62, 3.15, 9.91], [9.87, 6.25, 6.1], [11.88, 6.54, 0.88], [1.01, 9.88, 0.42], [0.11, 6.1, 8.43], [8.27, 11.81, 10.79], [6.08, 10.34, 2.82], [9.16, 3.06, 5.17], [9.67, 0.98, 1.37], [0.01, 6.3, 3.81], [6.76, 11.71, 8.13], [6.78, 2.19, 0.59], [3.06, 9.81, 3.7], [8.72, 9.69, 6.84], [5.79, 5.53, 8.58], [0.87, 3.32, 2.01], [3.34, 9.14, 10.55], [7.3, 8.11, 4.7], [10.0, 3.9, 0.1], [0.65, 8.12, 6.15], [10.84, 8.5, 10.29], [2.26, 0.33, 2.12], [0.94, 10.92, 9.4], [5.75, 8.13, 0.37], [8.79, 6.92, 0.19], [9.14, 10.68, 3.86], [5.1, 2.52, 7.38], [9.82, 9.74, 1.05], [11.5, 3.17, 9.19], [3.18, 2.38, 11.61], [7.2, 1.29, 3.55], [5.54, 8.82, 7.7], [3.01, 7.06, 8.21], [1.71, 1.13, 6.94], [6.77, 5.13, 5.74], [11.42, 11.0, 6.51], [4.35, 2.92, 2.46], [0.2, 3.81, 5.86], [9.22, 1.24, 7.93], [2.89, 4.93, 4.01], [7.74, 8.56, 9.74], [0.05, 9.52, 3.44]]}}, "density": {"method": "The volume that VASP's r²SCAN gave after the learned potential's quench.", "known_error": "Against 31 measured amorphous metals it was 3% high on average, and its root-mean-square error in a change was 9%.", "g_per_cm3": 7.46}}